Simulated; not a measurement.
{"formula": "Cu3(C7H9P2O7N)2(C2O4)", "space_group": "P-1", "property": "a calculation that gave no result", "of": {"calculation": "magnetocrystalline anisotropy", "settings": {"functional": "r2SCAN", "self-consistent": false}}, "method": {"name": "magnetocrystalline anisotropy, for the crystal as relaxed in r²SCAN+rVV10", "program": "dft"}, "notes": ["The remaining notes are on the crystal's structure and ground state.", "r²SCAN binds monovalent Cu in oxides too weakly against divalent Cu and the metal, by about 0.1 eV for each Cu atom in our test against measurement. So it makes Cu₂O unstable against CuO and Cu, though the real one is stable.", "Without a U, the gap in r²SCAN+rVV10 of a compound with moments on an open d shell can be several times too narrow.", "r²SCAN+rVV10 can choose the wrong magnetic order, or give one to a crystal that really has none."], "structure": {"cell": {"a": 8.381, "b": 8.936, "c": 9.492, "alpha": 110.01, "beta": 101.42, "gamma": 108.92}, "sites": [["N", "2i", 0.3122, 0.542, 0.9875], ["H", "2i", 0.1334, 0.5157, 0.6103], ["H", "2i", 0.123, 0.3937, 0.0537], ["H", "2i", 0.1776, 0.6586, 0.2982], ["H", "2i", 0.2818, 0.4314, 0.8842], ["H", "2i", 0.1589, 0.9006, 0.4754], ["H", "2i", 0.3571, 0.9895, 0.9353], ["H", "2i", 0.4058, 0.9527, 0.3519], ["H", "2i", 0.4294, 0.878, 0.7859], ["H", "2i", 0.4963, 0.3074, 0.0739], ["Cu", "1a", 0, 0, 0], ["Cu", "2i", 0.2717, 0.25, 0.5262], ["C", "2i", 0.1998, 0.9131, 0.693], ["C", "2i", 0.2189, 0.5252, 0.085], ["C", "2i", 0.2517, 0.6723, 0.2187], ["C", "2i", 0.3817, 0.9804, 0.8247], ["C", "2i", 0.3804, 0.8349, 0.2492], ["C", "2i", 0.4383, 0.6962, 0.014], ["C", "2i", 0.4792, 0.4383, 0.4128], ["C", "2i", 0.4775, 0.8481, 0.1467], ["P", "2i", 0.0443, 0.7202, 0.7046], ["P", "2i", 0.1035, 0.0756, 0.7327], ["O", "2i", 0.0106, 0.7887, 0.8602], ["O", "2i", 0.0925, 0.0127, 0.38], ["O", "2i", 0.118, 0.3831, 0.4478], ["O", "2i", 0.1227, 0.1396, 0.9086], ["O", "2i", 0.1467, 0.6039, 0.7183], ["O", "2i", 0.2157, 0.234, 0.7103], ["O", "2i", 0.2249, 0.8627, 0.5433], ["O", "2i", 0.387, 0.2771, 0.3661], ["O", "2i", 0.4584, 0.4906, 0.67]], "relaxed_in": "r²SCAN+rVV10", "starting_structure": "a measured one from the Crystallography Open Database"}, "ground_state": {"method": "r²SCAN+rVV10", "program": "dft", "energy_above_hull_meV_per_atom": 209, "magnetic_order": "antiferromagnetic"}, "notes_on_the_results": {"notes": ["The anisotropy is not settled, since second variation couldn't be solved, and self-consistent runs alone aren't made for an order of so low a symmetry. The finest k-mesh has 12 points, with a smearing of 0.05 eV."]}, "run_times": {"this_calculation": ["r²SCAN single point with force-theorem magnetic anisotropy, stopped by an error (122 atoms, 12 k-points, spin-polarised): 6.6 min on 16 vCPUs (AMD EPYC).", "r²SCAN single point (122 atoms, 12 k-points, spin-polarised): 2.3 min on 16 vCPUs (AMD EPYC).", "pymatgen, Ewald sums of magnetic dipoles: 1 s on 4 vCPUs (Intel Xeon).", "Together these used 2.4 vCPU-hours."]}}